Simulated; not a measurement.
{"formula": "Y3Pd4", "space_group": "R-3", "property": "surface energy and work function", "of": {"face": "(1 0 -1 1)", "termination": "half a plane of Pd, with Pd at 0.25 Å and Y at 0.48 Å beneath it as cut"}, "method": {"name": "r²SCAN on a slab", "program": "dft", "known_error": "In our r²SCAN tests, work functions were 0.2 eV too low on average and up to 0.7 (37 faces of 16 crystals), and five elements' mean surface energies within 21% of measurement; compounds' are untested."}, "notes": ["The surface stress is rough: in our test on one face of a metal, it went from 0.8 to 1.9 N/m with the mesh and the thickness.", "The cut leaves half of one plane on each side, and a face that ends in a whole plane can have very different values.", "The cut breaks 26.6 Y–Pd (2.87 to 3.13 Å), 12.4 Pd–Pd (2.86 to 3.52 Å) and 3.6 Y–Y (3.47 Å) bonds per nm², for the two new faces together.", "The slab is bare and stoichiometric. A learned potential (PET-OMat) chose its cut and starting positions, from which r²SCAN relaxed it. A reconstruction may have been missed, and no other thickness was tried."], "values": {"surface_energy_J_per_m2": 1.4, "work_function_eV": 3.25, "tensile_surface_stress_averaged_over_directions_N_per_m": 1.4, "outer_atoms_move_out_from_slab_middle_A": {"Pd": -0.43}}, "structure": {"cell": {"a": 13.205, "c": 5.725}, "sites": [["Y", "18f", 0.0406, 0.21, 0.2368], ["Pd", "3a", 0, 0, 0], ["Pd", "3b", 0, 0, 0.5], ["Pd", "18f", 0.0523, 0.2707, 0.7216]], "relaxed_in": "r²SCAN", "starting_structure": "a calculated one from the Materials Project", "slab": {"atoms": 84, "thickness_A": 15.4, "surface_cell": {"a": 7.86, "b": 14.39, "gamma": 95.5}}}, "ground_state": {"method": "r²SCAN", "program": "dft", "energy_above_hull_meV_per_atom": 0, "magnetic_order": "none"}, "notes_on_the_results": {"notes": ["Another cut of this face gives 1.38 J/m², as the mean of its two sides.", "Another cut of this face gives 1.4 J/m², as the mean of its two sides."]}, "run_times": {"this_property": ["The learned potential PET-OMat, first guess at the structure, which DFT may not use (14 atoms): 10 s on 4 vCPUs (AMD EPYC).", "The learned potential PET-OMat, screening and relaxations of candidate slabs, 3 runs (at most 112 atoms): from 60 s (1 face) to 5.2 min (13 faces) on 16 vCPUs (AMD EPYC), summing to 7.2 min.", "r²SCAN relaxation in a fixed cell, 6 runs (cell with vacuum): from 83 s (28 atoms, 35 k-points, 7 steps) to 4.1 min (84 atoms, 15 k-points, 6 steps) on 16 vCPUs (AMD EPYC), summing to 15 min.", "r²SCAN single point, 11 runs: from 47 s (14 atoms, 700 k-points) to 3.0 min (84 atoms, 28 k-points, cell with vacuum) on 16 vCPUs (AMD EPYC), summing to 19 min.", "Together these used 11 vCPU-hours.", "These runs were for 6 cuts of its faces together."]}}